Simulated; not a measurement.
{"formula": "NiGa2O4", "space_group": "P4_122", "property": "dielectric response", "method": {"name": "r²SCAN+U (U = 2.4 eV on Ni) finite displacements for the vibrations and the Born charges, by forces and Berry phases, and PBEsol+U (U = 6.2 eV on Ni) perturbation theory for the electronic permittivity, at 0 K, in its magnetic order", "program": "dft", "known_error": "In our tests on magnetic insulators, nearly all with a U, PBEsol's electronic permittivity on its own structures was typically 17% above the measured one (17 crystals, whose mean errors ran from 5 to 40%), and in CrN, where it stood in as it does here, both permittivities were about 35% above those of one measured film."}, "notes": ["The indices and the reflectance, at normal incidence, hold well below the gap and above the vibrations, and the polarisability is by Clausius and Mossotti's relation. A single permittivity is a mean over directions, and the single index and the reflectance follow from the mean electronic permittivity. The principal indices are listed lowest first, and the birefringence is their spread.", "Tensors have x along a and y in the plane of a and b, and a Born tensor is that of the atom at its site's listed position, with a row for each direction of the field. An element's sites are numbered in the structure's order.", "The listed frequencies are harmonic, at Γ and transverse, with each degenerate set given once. Stability away from Γ wasn't calculated.", "The static permittivity is for a cell that keeps its shape, so it leaves out any part from a piezoelectric strain.", "The remaining notes are on the crystal's structure and ground state.", "In our tests on oxides of divalent Mn or Ni, the gap in r²SCAN with a U was mostly too narrow, by up to 1.8 eV.", "r²SCAN+U can choose the wrong magnetic order, or give one to a crystal that really has none."], "caution": "Some of these results are doubtful; see the notes after them.", "values": {"static_permittivity": 10.2, "electronic_permittivity": 4.44, "ionic_permittivity": 5.78, "refractive_index": 2.11, "principal_refractive_indices": [2.107, 2.107, 2.107], "birefringence": 0.001, "reflectance_below_the_gap": 0.127, "electronic_polarisability_Å3_per_formula_unit": 9.0, "static_permittivity_tensor": [[10.1, 0, 0], [0, 10.1, 0], [0, 0, 10.4]], "electronic_permittivity_tensor": [[4.44, 0, 0], [0, 4.44, 0], [0, 0, 4.44]], "born_charges_e": [{"site": "Ni", "mean": 1.96, "tensor": [[2.02, 0, -0.06], [0, 1.85, 0], [-0.06, 0, 2.0]]}, {"site": "Ga1", "mean": 3.24, "tensor": [[3.31, 0, 0.13], [0, 3.2, 0], [0.14, 0, 3.21]]}, {"site": "Ga2", "mean": 3.04, "tensor": [[3.05, -0.01, 0.01], [-0.01, 3.05, -0.01], [0, 0, 3.04]]}, {"site": "O1", "mean": -2.01, "tensor": [[-2.25, -0.06, -0.33], [-0.05, -1.81, 0.03], [-0.36, 0.01, -1.96]]}, {"site": "O2", "mean": -2.11, "tensor": [[-1.84, 0.07, -0.02], [0.06, -2.34, -0.33], [-0.02, -0.31, -2.16]]}], "infrared_active_frequencies_cm-1": [144, 155, 182, 188, 189, 195, 201, 210, 232, 243, 298, 339, 341, 342, 345, 361, 391, 406, 412, 413, 418, 458, 492, 504, 517, 555, 594, 609, 612, 684, 709], "permittivity_that_each_adds": [0.01, 0.01, 0.0, 0.25, 0.17, 0.04, 0.03, 0.0, 0.02, 0.01, 0.06, 0.2, 0.07, 0.0, 0.03, 0.55, 1.21, 1.34, 0.04, 0.62, 0.12, 0.04, 0.0, 0.02, 0.1, 0.18, 0.51, 0.01, 0.13, 0.01, 0.0], "other_optical_frequencies_cm-1": [132, 136, 142, 160, 183, 206, 229, 231, 236, 293, 300, 348, 352, 368, 393, 409, 415, 423, 439, 494, 519, 522, 538, 547, 565, 594, 601, 638, 710, 732], "highest_polar_longitudinal_frequency_cm-1": 713}, "structure": {"cell": {"a": 5.85, "c": 8.252}, "sites": [["Ni", "4a", 0, 0.2445, 0], ["Ga", "4b", 0.5, 0.242, 0], ["Ga", "4c", 0.2536, 0.2536, 0.375], ["O", "8d", 0.0104, 0.2589, 0.7503], ["O", "8d", 0.259, 0.4862, 0.9901]], "relaxed_in": "r²SCAN+U (U = 2.4 eV on Ni)", "starting_structure": "a calculated one from the Open Quantum Materials Database"}, "ground_state": {"method": "r²SCAN+U", "program": "dft", "energy_above_hull_meV_per_atom": 0, "magnetic_order": "antiferromagnetic"}, "notes_on_the_results": {"notes": ["Perturbation theory here doesn't take r²SCAN with spin, so the electronic permittivity is PBEsol+U's, on the same structure. HSE06 gave no electronic permittivity. One of its runs stopped before its end. So PBEsol stood in for HSE06, with a U of 6.2 eV on Ni. In our tests PBEsol+U's value was 8 to 34% above HSE06's in seven magnets, and 81% in one with a narrow gap, so it doesn't compare well with another crystal's in HSE06.", "Of the 5.78 that the ions add to the mean permittivity, 1.34 comes from the vibration at 406 cm⁻¹ (kinetic energy 79% O and 14% Ni), 1.21 from that at 391 cm⁻¹ (68% O, 22% Ni and 10% Ga) and 0.62 from that at 413 cm⁻¹ (86% O). The lowest vibration that adds 0.1 or more is at 188 cm⁻¹ (66% Ga, 22% Ni and 11% O), and adds 0.25. The polar vibrations' mean frequency, weighted by what each adds and taken over inverse squares, is 356 cm⁻¹.", "The lowest optical vibration's kinetic energy is 81% Ga and 13% O, and the highest one's 100% O.", "For comparison, the crystal was relaxed again and calculated wholly in PBEsol, with a U of 6.2 eV on Ni. Its volume there is 0.4% larger. That gives a mean electronic permittivity of 4.46 and a static one of 10.5, with the lowest vibration at 127 cm⁻¹. That relaxation, and any run in PBEsol with phonons or Berry phases, count in this record's times, but not in its values."]}, "run_times": {"this_property": ["r²SCAN+U finite-difference Γ-point phonons with their ground state (56 atoms, 36 k-points, spin-polarised): 1.9 h on 16 vCPUs (AMD EPYC).", "r²SCAN+U single point with Berry-phase polarisation, 22 runs (56 atoms, 4×4×4 k-mesh, spin-polarised): 5.2 to 19 min each on 16 vCPUs (AMD EPYC), summing to 5.6 h.", "HSE06 single point (56 atoms, 3×3×3 k-mesh, spin-polarised): 2.9 min on 16 vCPUs (AMD EPYC).", "HSE06 DFPT permittivity and Born charges with their ground state, unfinished (56 atoms, 3×3×3 k-mesh, spin-polarised): 10 h on 32 vCPUs (AMD EPYC).", "PBEsol+U single point (56 atoms, 3×3×3 k-mesh, spin-polarised): 42 s on 4 vCPUs (AMD EPYC).", "PBEsol+U single point, 2 runs (56 atoms, 5×5×5 k-mesh, spin-polarised): 50 to 54 s each on 16 vCPUs (AMD EPYC).", "PBEsol+U single point with band energies, 8 runs (56 atoms, 5×5×5 k-mesh, spin-polarised): from 46 s (bands at 4 k-points) to 2.7 min (bands at 52 k-points) on 16 vCPUs (AMD EPYC), summing to 12 min.", "PBEsol+U DFPT permittivity and Born charges with their ground state (56 atoms, 36 k-points, 4×4×4 k-mesh for the field's response in a reduced basis, spin-polarised): 19 min on 32 vCPUs (AMD EPYC).", "PBEsol+U relaxation (56 atoms, 3×3×3 k-mesh, spin-polarised, 5 steps): 29 s on 16 vCPUs (AMD EPYC).", "PBEsol+U DFPT Γ-point phonons, permittivity and Born charges with their ground state (56 atoms, 36 k-points, 4×4×4 k-mesh for the field's response in a reduced basis, spin-polarised): 4.3 h on 32 vCPUs (AMD EPYC).", "Together these used 592 vCPU-hours."]}}